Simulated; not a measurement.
{"formula": "Pd6AuSn", "space_group": "C2/m", "property": "electric field gradients and quadrupole couplings", "method": {"name": "r²SCAN", "program": "our DFT code", "known_error": "These runs use's own PAW data, which differ from the ground state's."}, "notes": ["The gradients are for atoms at rest. Vzz is the tensor's principal value of largest size. A coupling is the size of eQVzz/h, for the isotope's tabulated quadrupole moment Q (Stone, IAEA, INDC(NDS)-0833, 2021). A site's number counts its element's sites in the structure's order.", "Spin–orbit coupling is left out, which can move the gradients at and beside Au and Sn. In our tests it moved some heavy elements' by next to nothing, and Bi's in Bi₂Se₃ by over half."], "caution": "Some of these results are doubtful; see the notes after them.", "structure": {"cell": {"a": 8.742, "b": 4.05, "c": 8.013, "beta": 117.35}, "sites": [["Pd", "4i", 0.2472, 0, 0.8724], ["Pd", "4i", 0.2515, 0, 0.3756], ["Pd", "4i", 0.5007, 0, 0.2495], ["Au", "2a", 0, 0, 0], ["Sn", "2c", 0, 0, 0.5]], "relaxed_in": "r²SCAN", "starting_structure": "a guess, made by putting other elements into another crystal's structure, and relaxing or resizing it with learned potentials"}, "values": {"sites": {"Pd1": {"Vzz_1e21_V_per_m2": 2.85, "asymmetry": 0.44, "isotope": "105Pd", "quadrupole_coupling_size_MHz": 45.6, "highest_NQR_line_MHz": 13.2}, "Pd2": {"Vzz_1e21_V_per_m2": 3.42, "asymmetry": 0.96, "isotope": "105Pd", "quadrupole_coupling_size_MHz": 54.6, "highest_NQR_line_MHz": 14.5}, "Pd3": {"Vzz_1e21_V_per_m2": -4.0, "asymmetry": 0.14, "isotope": "105Pd", "quadrupole_coupling_size_MHz": 63.8, "highest_NQR_line_MHz": 19.1}, "Au": {"Vzz_1e21_V_per_m2": -0.53, "asymmetry": 0.56, "Vzz_axis": "at 27° to its shortest bond (to Pd)", "isotope": "197Au", "quadrupole_coupling_size_MHz": 7.0, "highest_NQR_line_MHz": 3.68}, "Sn": {"Vzz_1e21_V_per_m2": -1.82, "asymmetry": 0.79}}}, "ground_state": {"method": "r²SCAN", "program": "our DFT code", "energy_above_hull_meV_per_atom": 0, "magnetic_order": "none"}, "notes_on_the_results": {"notes": ["By Löwdin's projections in our DFT code, Au's d orbitals hold 9.70 electrons, and dxy + dx²−y² − (dxz + dyz)/2 − dz² is 0.00, with z along the axis of Vzz. These counts move charge from anions to cations, so they compare only between sites with like neighbours, and to about 0.03 electron. A positive imbalance makes Vzz more positive, but uneven p orbitals, which aren't counted, often outweigh it.", "The gradient at Pd1, Pd2 and Pd3 is what is left of large parts that cancel. In our repeats of gradients over 0.3 × 10²¹ V/m² that passed our other checks, our DFT code's and VASP's sizes differed by over a quarter at 3 of 36 sites of Pd.", "The gradient at Au is less sure than the known error says. Those of linear gold(I) were 11 to 38% too small, and those of square-planar gold(III) up to 1.9 mm/s off, most of all where the measured one is near zero.", "At Pd1, Pd2, Pd3 and Sn, a coarser mesh of k-points may change the gradient by up to a quarter, or by 0.04 × 10²¹ V/m² where it is small.", "Where the asymmetry is near 1, Vzz's sign and axis say little.", "The remaining notes are on the crystal's structure and ground state.", "Learned potentials relaxed some other structures of this formula and put them higher, and DFT didn't calculate them, so one may still be lower."]}, "run_times": {"this_property": ["Our DFT code, r²SCAN single point with electric field gradients (8 atoms, 3,200 k-points): 84 s on 16 vCPUs (Intel Xeon).", "Our DFT code, r²SCAN single point with electric field gradients on a coarser k-mesh as a check (8 atoms, 1,728 k-points): 1.8 min on 4 vCPUs (Intel Xeon).", "Our DFT code, r²SCAN single point (8 atoms, 720 k-points): 17 s on 16 vCPUs (AMD EPYC).", "Together these used 34 vCPU-minutes."]}}